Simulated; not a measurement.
{"formula": "AuIn", "space_group": "Pnma", "property": "Bader charges", "method": {"name": "r²SCAN, with Bader's analysis of the density", "program": "our DFT code", "known_error": "In our tests on over 100 crystals, our DFT code's and VASP's mean charges of an element differed by 0.01 e in the median, and by about 0.3 e at most, in perchlorates, where our DFT code's match a calculation with all the electrons."}, "notes": ["A Bader charge is not an oxidation state: in a salt it's usually smaller, and in an alloy it also counts how the atoms share the space.", "Our own script averages the atoms' charges, and gives any maximum of the density on a bond between two like atoms of a non-metal or metalloid to those atoms.", "Electrons between the atoms, as in an electride, count as an atom's unless the density has a maximum there.", "The values leave out spin–orbit coupling."], "values": {"mean_charges_e": {"Au": -0.75, "In": 0.75}, "mean_basin_volumes_Å3": {"Au": 23.6, "In": 18.9}}, "structure": {"cell": {"a": 6.933, "b": 3.937, "c": 6.23}, "sites": [["Au", "4c", 0.0188, 0.25, 0.1751], ["In", "4c", 0.182, 0.25, 0.5922]], "relaxed_in": "r²SCAN", "starting_structure": "a calculated one from the Alexandria database"}, "ground_state": {"method": "r²SCAN", "program": "our DFT code", "energy_above_hull_meV_per_atom": 16, "magnetic_order": "none"}, "notes_on_the_results": {"notes": ["The remaining notes are on the crystal's structure and ground state.", "The crystal lies 16 meV per atom above another structure of this formula, one from our own calculations in space group Cmcm."]}, "run_times": {"this_property": ["Our DFT code, r²SCAN single point with Bader charges (8 atoms, 540 k-points): 27 s on 4 vCPUs (AMD EPYC)."]}}